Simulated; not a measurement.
{"formula": "InN", "space_group": "P6_3mc", "property": "the elastic constants, and the bulk, shear and Young's moduli", "method": {"name": "small strains, starting from the crystal as relaxed in optB86b-vdW", "program": "VASP 6.6.1", "run_in": "optB86b-vdW", "as_run": ["VASP strained the relaxed crystal, in optB86b-vdW."], "in_general": "The cell is strained slightly along each independent direction, its atoms are relaxed, and the elastic constants are read from the stresses, in the ground state's own method and magnetic order. The moduli are Hill's means for a dense polycrystal at 0 K. They say how a perfect crystal gives at first, and nothing of when it yields or breaks. Our DFT code, VASP or ABINIT gives the forces and stresses, and our own scripts fit the constants to them. Outside our DFT code they also relax the atoms, and they correct VASP's stress for its cutoff."}, "notes": ["VASP strained the relaxed crystal, in optB86b-vdW."], "values": {"bulk_modulus_in_GPa": 129, "shear_modulus_in_GPa": 52, "Young's_modulus_in_GPa": 138}, "structure": {"cell": {"a": 3.556, "c": 5.753}, "sites": [["In", "2b", "1/3", "2/3", 0], ["N", "2b", "1/3", "2/3", 0.3785]], "relaxed_in": "optB86b-vdW", "starting_structure": "a measured one from the Crystallography Open Database"}, "notes_on_the_results": {"notes": ["Elastic constants in GPa (atoms relaxed under strains of about 2%, x along a and y in the plane of a and b): C₁₁ = 205, C₁₂ = 101, C₁₃ = 83.2, C₃₃ = 213, C₄₄ = 45.9.", "A polycrystal, by Hill's mean: bulk modulus 129 GPa, shear modulus 52.1 GPa, Young's modulus 138 GPa, Poisson's ratio 0.32."]}, "run_times": {"this_calculation": ["The learned potential PET-OMat, finite-difference Hessian to precondition DFT's relaxation, 4 runs (4 atoms): 8 to 10 s each on 4 vCPUs (Intel Xeon), summing to 35 s.", "VASP, optB86b-vdW relaxation in a fixed cell for the elastic constants, 4 runs (4 atoms, 5,733 k-points, 3 steps): 3.0 to 13 min each on 16 vCPUs, summing to 27 min.", "Together these used 7.3 vCPU-hours."]}}